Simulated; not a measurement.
{"formula": "ZrNiAl", "space_group": "P-62m", "property": "orbital make-up of the electronic states", "method": {"name": "r²SCAN, with Löwdin's projections of the states", "program": "our DFT code", "known_error": "In our tests on 61 crystals, our DFT code and VASP agreed within 0.05 eV on a centre and 1 point on a share nine times in ten, but another choice of orbitals often changes a share by 10 to 60% of itself, and typically moves a centre by 0.1 eV, or by 0.3 for an early metal's d and 0.7 for a metal's p."}, "notes": ["Our DFT code projects the states on free atoms' orbitals, made orthogonal by Löwdin's method, and our own script averages over energy, so counts and shares are approximate.", "A shell's centre is the mean energy of the middle 80% of its filled states, over all its element's atoms, and its marks are the means around their 10% and 90% points. Its count includes its share of the bonds, so a formally empty shell has one too.", "Energies are from the Fermi level, and states are counted down to −12 eV, or −17 for Zr 4d and Al 3p. A shell may have gaps between its marks, so its centre is a mean and needn't be a level. Weight in a distant band can pull a mark far out, and the centre too.", "Densities of states are of both spins, and are converged to about 5%, except beside narrow peaks and in dips. Those at the Fermi level are averaged over about 0.1 eV, so beside a steep edge they take in its tail.", "The rest of the states lies in shells that aren't named, such as most elements' outer s, or in no orbital, as between the atoms. Most metals' empty p shells aren't projected on, so their neighbours' counts and shares take in part of that weight."], "structure": {"cell": {"a": 6.884, "c": 3.474}, "sites": [["Zr", "3f", 0.4092, 0, 0], ["Ni", "1a", 0, 0, 0], ["Ni", "2d", "1/3", "2/3", 0.5], ["Al", "3g", 0.752, 0, 0.5]], "relaxed_in": "r²SCAN", "starting_structure": "a calculated one from the Materials Project"}, "values": {"filled_shells": {"Zr 4d": {"electrons_per_atom": 3.1, "centre_eV": -2.36, "lower_mark_eV": -4.9, "upper_mark_eV": -0.5}, "Ni 3d": {"electrons_per_atom": 8.8, "centre_eV": -2.41, "lower_mark_eV": -3.4, "upper_mark_eV": -1.3}, "Al 3p": {"electrons_per_atom": 2.5, "centre_eV": -2.95, "lower_mark_eV": -6.2, "upper_mark_eV": -0.6}}, "states_at_the_fermi_level_per_eV_per_atom": 0.34, "mean_states_per_eV_per_atom_in_ranges_from_the_fermi_level": {"−1.5 to 0 eV": 0.69, "−0.3 to 0 eV": 0.49, "0 to 0.3 eV": 0.4, "0 to 1.5 eV": 0.66}, "shares_at_the_fermi_level_percent": {"Zr 4d": 46, "Ni 3d": 26, "Al 3p": 15, "the rest": 13}, "states_at_the_fermi_level_per_eV_per_atom_of_its_element": {"Zr 4d": 0.48, "Ni 3d": 0.26, "Al 3p": 0.15}}, "ground_state": {"method": "r²SCAN", "program": "our DFT code", "energy_above_hull_meV_per_atom": 0, "magnetic_order": "none"}, "notes_on_the_results": {"notes": ["Within 1.5 eV of the Fermi level the density of states, per eV and atom and averaged over about 0.1 eV, is highest (1.02) at +0.85 eV. It stays above half of that from +0.63 to +1.18 eV. Within 1.5 eV of the Fermi level it is lowest (0.34) at +0.05 eV."]}, "run_times": {"this_property": ["Our DFT code, r²SCAN single point with density of states (9 atoms, 360 k-points, 2,299-point k-mesh for the density of states): 75 s on 4 vCPUs (Intel Xeon)."]}}